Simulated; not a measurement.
{"formula": "SrRuO4", "space_group": "I4_1/amd", "property": "band gap and magnetic moments under pressure", "method": {"name": "r²SCAN, from cells of slightly less and more volume with the shape and atoms relaxed, at 0 K", "program": "dft", "known_error": "In our tests of r²SCAN on nine mostly stiff crystals without moments, the gap's dE/d ln V was on average 1.0 eV from the measured one and its dE/dP 7 meV per GPa, though a soft crystal's error per GPa can be many times that, and those tests say nothing of a magnet's slopes."}, "notes": ["The remaining notes are on the crystal's structure and ground state.", "r²SCAN can choose the wrong magnetic order, or give one to a crystal that really has none."], "caution": "Some of these results are doubtful; see the notes after them.", "structure": {"origin_choice": 2, "cell": {"a": 7.677, "c": 6.76}, "sites": [["Sr", "4a", 0, 0.75, 0.125], ["Ru", "4b", 0, 0.25, 0.375], ["O", "16h", 0, 0.0707, 0.2106]], "relaxed_in": "r²SCAN", "starting_structure": "a calculated one from the Alexandria database"}, "values": {"gap_slope_with_pressure_meV_per_GPa": -10.6, "gap_slope_with_log_volume_eV": 0.68, "least_direct_gap_slope_with_log_volume_eV": 0.07, "log_moment_slope_with_log_volume": 0.07, "hydrostatic_bulk_modulus_GPa": 63.9}, "ground_state": {"method": "r²SCAN", "program": "dft", "energy_above_hull_meV_per_atom": 28, "band_gap_eV": 1.22, "magnetic_order": "antiferromagnetic"}, "notes_on_the_results": {"notes": ["With 2% less and more volume (steps of 0.02 in ln V), and the shape and atoms relaxed, in the same magnetic order, the pressure changes by +1.36 and −1.20 GPa, which is a bulk modulus of 63.9 GPa. Each 1% of volume changes a by 0.40% and c by 0.21%.", "The r²SCAN gap changes by −14 meV when squeezed and by +13 meV when stretched, so dE/d ln V is 0.68 eV and dE/dP is −10.6 meV per GPa.", "The least direct gap changes by −2 meV when squeezed and by +1 meV when stretched, so its dE/d ln V is 0.07 eV and its dE/dP is −1.0 meV per GPa.", "The integral of the spin density's size, which is 0.35 μB per atom, changes by −0.14% when squeezed and by +0.14% when stretched, so d ln m/d ln V is 0.07.", "A slope of under 1 eV in the volume is within the method's error, so even its sign is unsure.", "The remaining notes are on the crystal's structure and ground state.", "The crystal lies 28 meV per atom above another structure of this formula, one from our own calculations in space group I4_1/a.", "Without a U, the gap in r²SCAN of a compound with moments on an open d shell can be several times too narrow.", "The ground state leaves out spin–orbit coupling, which is strong on Ru, and can change or remove the moments, and with them the order and any gap."]}, "run_times": {"this_property": ["r²SCAN relaxation in a fixed cell, 5 runs (12 atoms, 192 k-points, spin-polarised): from 9 s (2 steps) to 21 s (4 steps) on 16 vCPUs (AMD EPYC), summing to 74 s.", "r²SCAN single point with band energies, 3 runs (12 atoms, 192 k-points, bands at 38 k-points, spin-polarised): 13 to 14 s each on 16 vCPUs (AMD EPYC), summing to 41 s.", "Together these used 31 vCPU-minutes."]}}